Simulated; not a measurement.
{"formula": "Cu3Co3Te2O16", "space_group": "P1", "property": "magnetic ground state among collinear orders", "method": {"name": "r²SCAN+U (U = 2.3 eV on Co)", "program": "dft", "known_error": "On oxides and halides with a U in our tests, it told rightly whether a magnet has a net moment or is an antiferromagnet in 158 of 184, missed measured ordered moments by 0.3 μB on average, and gave an order to 10 of 11 that really have none. Its competing phases and elements may have used any of our builds. Put on one zero, their energies agreed within 0.13 meV per atom in nine of ten, but about one magnetic run in fifty ended in another state."}, "notes": ["The moments are spins alone, and a site's is that within a sphere whose radius is about 0.4 of its atom's shortest bond.", "A label such as Cu4 counts that element's sites, in the structure's order.", "The values with spin–orbit coupling rest on a further run, with no atom moved and the spins started along c. All the others leave it out.", "r²SCAN binds monovalent Cu in oxides too weakly against divalent Cu and the metal, by about 0.1 eV for each Cu atom in our test against measurement. So it makes Cu₂O unstable against CuO and Cu, though the real one is stable.", "With a U, an order of the d orbitals can distort a crystal far more than it really does."], "caution": "Some of these results are doubtful; see the notes after them.", "structure": {"cell": {"a": 5.774, "b": 9.841, "c": 10.501, "alpha": 62.98, "beta": 75.88, "gamma": 87.95}, "sites": [["Cu", "1a", 0, 0, 0], ["Cu", "1a", 0.007, 0.667, 0.499], ["Cu", "1a", 0.2574, 0.4193, 0.4981], ["Cu", "1a", 0.4992, 0.4995, 0.0009], ["Cu", "1a", 0.5064, 0.167, 0.4994], ["Cu", "1a", 0.7575, 0.919, 0.4985], ["Co", "1a", 0.0086, 0.4992, 0.0022], ["Co", "1a", 0.2553, 0.2542, 0.9989], ["Co", "1a", 0.2595, 0.9142, 0.5049], ["Co", "1a", 0.5087, 0.0012, 0.0014], ["Co", "1a", 0.7562, 0.7558, 0.9984], ["Co", "1a", 0.759, 0.4146, 0.5047], ["Te", "1a", 0.1273, 0.2813, 0.2746], ["Te", "1a", 0.3475, 0.8567, 0.7806], ["Te", "1a", 0.628, 0.7823, 0.2737], ["Te", "1a", 0.8465, 0.3566, 0.7805], ["O", "1a", 0.0373, 0.5417, 0.4086], ["O", "1a", 0.0561, 0.7209, 0.8885], ["O", "1a", 0.0605, 0.2242, 0.8815], ["O", "1a", 0.0895, 0.0649, 0.3757], ["O", "1a", 0.1446, 0.5008, 0.6346], ["O", "1a", 0.1824, 0.9948, 0.6381], ["O", "1a", 0.1827, 0.5041, 0.128], ["O", "1a", 0.2252, 0.042, 0.091], ["O", "1a", 0.2872, 0.4658, 0.898], ["O", "1a", 0.31, 0.9781, 0.8815], ["O", "1a", 0.3346, 0.3179, 0.3767], ["O", "1a", 0.3368, 0.8143, 0.3791], ["O", "1a", 0.4045, 0.7749, 0.6354], ["O", "1a", 0.4141, 0.2757, 0.1276], ["O", "1a", 0.4736, 0.2938, 0.5891], ["O", "1a", 0.4772, 0.7855, 0.1215], ["O", "1a", 0.537, 0.0417, 0.4089], ["O", "1a", 0.5543, 0.2217, 0.8881], ["O", "1a", 0.5616, 0.7256, 0.8818], ["O", "1a", 0.5911, 0.5659, 0.3748], ["O", "1a", 0.6444, 0.0013, 0.6348], ["O", "1a", 0.6827, 0.4956, 0.6377], ["O", "1a", 0.6855, 0.0052, 0.1278], ["O", "1a", 0.7283, 0.5433, 0.0889], ["O", "1a", 0.7894, 0.9672, 0.8991], ["O", "1a", 0.8106, 0.4769, 0.8824], ["O", "1a", 0.8344, 0.8175, 0.3771], ["O", "1a", 0.8365, 0.313, 0.3801], ["O", "1a", 0.9026, 0.2746, 0.6356], ["O", "1a", 0.9169, 0.7778, 0.1264], ["O", "1a", 0.9744, 0.793, 0.5893], ["O", "1a", 0.9757, 0.2849, 0.1214]], "relaxed_in": "r²SCAN+U (U = 2.3 eV on Co)", "starting_structure": "a calculated one from the Alexandria database"}, "values": {"magnetic_order": "ferrimagnetic", "kind_of_order_is_decided_in_this_method": true, "net_moment_μB_per_formula_unit": 1.0, "magnetisation_T": 0.045, "site_moments_μB": {"Cu4": 0.96, "Cu1": -0.85, "Cu6": -0.04, "Co6": 0.76, "Co3": -0.76, "Co5": 0.06, "Co2": 0.08, "Co4": 0.35, "Co1": 0.57, "O24": 0.38, "O8": 0.23, "O15": 0.04, "O31": -0.04, "O2": -0.03, "O1": 0.11, "O17": -0.11, "O5": -0.2, "O21": 0.22, "O9": 0.25, "O25": -0.14, "O3": -0.06, "O19": 0.09, "O26": 0.06, "O10": -0.06, "O20": 0.04, "O30": -0.19, "O14": 0.17, "O23": -0.21, "O7": 0.17, "O22": -0.06, "O6": 0.06, "O13": -0.13, "O29": 0.14}, "with_spin_orbit": {"sizes_of_spin_moments_μB": {"Cu": {"from": 0.0, "to": 0.96}, "Co": {"from": 0.06, "to": 0.76}, "O": {"from": 0.0, "to": 0.38}}, "net_spin_moment_μB_per_formula_unit": 1.0}, "without_it_on_the_same_k_points": {"sizes_of_spin_moments_μB": {"Cu": {"from": 0.0, "to": 0.96}, "Co": {"from": 0.06, "to": 0.76}, "O": {"from": 0.0, "to": 0.38}}, "net_spin_moment_μB_per_formula_unit": 1.0}, "list_of_orders": [{"order": "spins opposed in half of the Co–Cu pairs at 2.83 Å, none at 5.54 Å, 1/3 of the Co–Co pairs at 5.62 Å and all of the Co–Cu pairs at 5.83 Å", "energy_meV_per_magnetic_atom": -11.5}, {"order": "spins opposed in half of the Co–Cu pairs at 2.83 Å, none at 5.54 Å, 1/3 of the Co–Co pairs at 5.62 Å and none of the Co–Cu pairs at 5.83 Å", "energy_meV_per_magnetic_atom": -10.4}, {"order": "spins opposed in half of the Co–Cu pairs at 2.83 Å, all at 5.54 Å, 1/3 of the Co–Co pairs at 5.62 Å and all of the Co–Cu pairs at 5.83 Å", "energy_meV_per_magnetic_atom": -10.1}, {"order": "parallel spins", "energy_meV_per_magnetic_atom": 0}]}, "ground_state": {"method": "r²SCAN+U", "program": "dft", "energy_above_hull_meV_per_atom": 134}, "notes_on_the_results": {"notes": ["By their coarse meshes of k-points, the list's energies can be several meV off.", "The crystal's relaxation began in space group Cm with 24 atoms in the primitive cell, and didn't keep that symmetry.", "One compound that might be among its lowest competing phases, Cu₅Co₁₉O₃₂ (structure by analogy, space group R3m, with 56 atoms in its primitive cell), went uncalculated, so the energy above the hull may be too low.", "Spins are parallel out to 4.80 Å, and opposed in all of the Co1–Co3 pairs at 4.84 Å and in all of the Co1–Cu1 pairs at 4.92 Å. That leaves out the Co atoms with smaller moments.", "This is the lowest state found from 19 collinear starts. The list's distances and energies, per magnetic atom, are from rougher runs with fewer k-points, on the structure to which parallel spins first relaxed. The order that ends lowest has half of Co–Cu at 2.83 Å, none at 5.54 Å, half of Co–Co at 5.62 Å and all of Co–Cu at 5.83 Å opposed. With the two compared states relaxed and with the full k-points, this state lies 15.6 meV per magnetic atom below parallel spins. The list leaves out further states, from −9.1 up. The atoms that count as magnetic here are 1/3 of the Cu and half of the Co.", "Parallel spins gain 5.3 meV per magnetic atom by a distortion that changes the crystal's symmetry, to which an opposed order led, and the comparison allows for that.", "The electrons with a U may settle in several states, and this is the lowest that a search found in this cell. The orbitals with a U have less symmetry than the starting structure, and the atoms were free to follow.", "The ground state's band edges weren't searched for again with spin–orbit coupling, so its gap with that may be too wide.", "The crystal has moments on Cu, which has no U, and in our tests on such compounds the gap in r²SCAN+U was typically a third of HSE06's."]}}